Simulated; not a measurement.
{"formula": "CsTl6Bi2", "space_group": "P4/mmm", "property": "relaxed structure and formation energy", "method": {"name": "r²SCAN+rVV10", "program": "our DFT code"}, "notes": ["A learned potential took the relaxation's first steps, and DFT finished it. No distortion of lower symmetry was looked for, except any that an order of spins or orbitals brings, so the crystal may be unstable against one.", "The hull is built from a list of measured and predicted phases of these elements, in the same method. Most of those were relaxed by a learned potential and then loosely by DFT, which in a few left the potential's cell as it was.", "Without spin–orbit coupling, which lowers free atoms of Tl, Pb, Bi and Po, the cohesive energy is too high.", "The states at the Fermi level are averaged over about 0.1 eV.", "A label such as Tl1 counts that element's sites, in the structure's order.", "The formation energy is relative to bcc Cs, hcp Tl and rhombohedral Bi.", "Our list of phases has no other structure of this formula, so none was compared."], "structure": {"cell": {"a": 5.302, "c": 11.042}, "sites": [["Cs", "1a", 0, 0, 0], ["Tl", "1b", 0, 0, 0.5], ["Tl", "1d", 0.5, 0.5, 0.5], ["Tl", "4i", 0, 0.5, 0.3114], ["Bi", "2h", 0.5, 0.5, 0.1404]], "relaxed_in": "r²SCAN+rVV10", "before_relaxation": {"source": "a calculated one from the Alexandria database", "space_group": "P4/mmm", "cell": {"a": 5.424, "c": 11.222}, "sites": [["Cs", "1a", 0, 0, 0], ["Tl", "1b", 0, 0, 0.5], ["Tl", "1d", 0.5, 0.5, 0.5], ["Tl", "4i", 0, 0.5, 0.3097], ["Bi", "2h", 0.5, 0.5, 0.1408]]}}, "values": {"formation_energy_eV_per_atom": -0.117, "energy_above_hull_meV_per_atom": 35, "cohesive_energy_eV_per_atom": 2.34, "band_gap_eV": 0.0, "states_at_fermi_level_per_eV_per_atom": 0.53, "unenhanced_sommerfeld_coefficient_mJ_per_K2_per_mol_of_atoms": 1.25, "density_g_per_cm3": 9.51, "volume_Å3_per_atom": 34.49, "magnetic_order": "none", "formation_energy_with_spin_orbit_eV_per_atom": -0.138, "band_gap_with_spin_orbit_eV": 0.0, "states_at_fermi_level_with_spin_orbit_per_eV_per_atom": null, "dimensions_of_bonding": 3, "is_polar": false, "nearest_neighbours_Å": {"Bi–Bi": 3.1, "Tl–Bi": 3.25, "Tl–Tl": 3.37, "Cs–Bi": 4.06}, "neighbours": {"Cs": "8 Bi at 4.06 Å and 8 Tl at 4.34 Å", "Tl1": "12 Tl (8 at 3.37 and 4 at 3.75 Å) [distorted cuboctahedron]", "Tl2": "12 Tl (8 at 3.37 and 4 at 3.75 Å)", "Tl3": "2 Bi at 3.25 Å, 9 Tl (4 at 3.37, 4 at 3.75 and 1 at 4.16 Å) and 2 Cs at 4.34 Å", "Bi": "1 Bi at 3.10 Å, 4 Tl at 3.25 Å and 4 Cs at 4.06 Å [1 more Tl at 3.97 Å]"}, "lowest_mixture_of_other_formulas": [{"formula": "CsTl2Bi", "space_group": "P2_1/m", "share_of_atoms": 0.444, "formation_energy_eV_per_atom": -0.31, "structure_is_by_analogy": true}, {"formula": "Tl5Bi", "space_group": "Cmmm", "share_of_atoms": 0.333, "formation_energy_eV_per_atom": -0.022, "structure_is_by_analogy": true}, {"formula": "Tl3Bi", "space_group": "P6_3/mmc", "share_of_atoms": 0.222, "formation_energy_eV_per_atom": -0.031, "structure_is_from": "the Materials Project"}], "energy_above_that_mixture_meV_per_atom": 35}, "notes_on_the_results": {"notes": ["The values with spin–orbit coupling rest on a further run, with no atom moved. All the others leave it out. In our tests on six compounds, our DFT code and VASP differed by 0.01 eV per atom on average in the coupling's effect on the formation energy. Its states at the Fermi level have no value with spin–orbit coupling, since the further runs, on their own k-points, don't agree well enough with the ground state.", "The relaxed crystal is itself among the listed phases, one from Alexandria.", "No moments survive from a start with parallel spins."], "on_the_method": {"known_error": "On compounds with a large volume per atom in our tests, it missed measured formation enthalpies by 0.06 eV per atom and volumes by 1.7% on average. Its competing phases and elements may have used any of our builds. Put on one zero, their energies agreed within 0.13 meV per atom in nine of ten, but about one magnetic run in fifty ended in another state."}}, "run_times": {"relaxation_and_ground_state": ["The learned potential PET-MAD, first guess at the structure, which DFT may not use (9 atoms): 19 s on 4 vCPUs (AMD EPYC).", "Our DFT code, r²SCAN+rVV10 single point, 3 runs (9 atoms): from 6 s (100 k-points, spin-polarised, light settings) to 7 s (32 k-points, spin-polarised) on 4 vCPUs (AMD EPYC), summing to 19 s.", "Our DFT code, r²SCAN+rVV10 relaxation, 2 runs (9 atoms): 8 s (128 k-points, 8 steps) and 17 s (294 k-points, 5 steps) on 16 vCPUs.", "Our DFT code, r²SCAN+rVV10 single point with band energies (9 atoms, 144 k-points, bands at 91 k-points): 6 s on 16 vCPUs (AMD EPYC).", "Our DFT code, r²SCAN+rVV10 single point with density of states (9 atoms, 64 k-points, 512-point k-mesh for the density of states): 8 s on 16 vCPUs (AMD EPYC).", "Our DFT code, r²SCAN+rVV10+SOC single point with density of states (9 atoms, 64 k-points, 512-point k-mesh for the density of states): 13 s on 16 vCPUs (AMD EPYC).", "Together these used 16 vCPU-minutes."]}}